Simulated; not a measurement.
{"formula": "PbS", "space_group": "Fm-3m", "property": "the elastic constants, and the bulk, shear and Young's moduli", "method": {"name": "small strains, starting from the crystal as relaxed in vdW-DF3-opt2", "program": "VASP 6.6.1", "run_in": "vdW-DF3-opt2", "as_run": ["VASP strained the relaxed crystal, in vdW-DF3-opt2."], "in_general": "The cell is strained slightly along each independent direction, its atoms are relaxed, and the elastic constants are read from the stresses, in the ground state's own method and magnetic order. The moduli are Hill's means for a dense polycrystal at 0 K. They say how a perfect crystal gives at first, and nothing of when it yields or breaks. Our DFT code, VASP or ABINIT gives the forces and stresses, and our own scripts fit the constants to them. Outside our DFT code they also relax the atoms, and they correct VASP's stress for its cutoff."}, "notes": ["VASP strained the relaxed crystal, in vdW-DF3-opt2."], "caution": "Some of these results are doubtful; see the notes after them.", "values": {"bulk_modulus_in_GPa": 58, "shear_modulus_in_GPa": 32, "Young's_modulus_in_GPa": 81}, "structure": {"cell": {"a": 5.954}, "sites": [["Pb", "4a", 0, 0, 0], ["S", "4b", 0.5, 0.5, 0.5]], "relaxed_in": "vdW-DF3-opt2", "starting_structure": "a measured one from the Crystallography Open Database"}, "notes_on_the_results": {"notes": ["Elastic constants in GPa (atoms relaxed under strains of about 1%): C₁₁ = 143, C₁₂ = 14.9, C₄₄ = 19.2.", "A polycrystal, by Hill's mean: bulk modulus 57.7 GPa, shear modulus 32.0 GPa, Young's modulus 80.9 GPa, Poisson's ratio 0.27. The crystal is so anisotropic that the mean is only a rough guide, since Reuss's and Voigt's bounds put the shear modulus between 26.7 and 37.2 GPa."]}, "run_times": {"this_calculation": ["The learned potential PET-OMat, finite-difference Hessian to precondition DFT's relaxation, 2 runs (2 atoms): 1 s each on 4 vCPUs (AMD EPYC).", "VASP, vdW-DF3-opt2 relaxation in a fixed cell for the elastic constants, 2 runs (2 atoms, 1,024 k-points, 1 step): 28 to 33 s each on 16 vCPUs (AMD EPYC).", "Together these used 16 vCPU-minutes."]}}